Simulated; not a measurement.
{"formula": "Sr2ScGaS5", "space_group": "Cmc2_1", "property": "Seebeck coefficient against doping and temperature", "of": {"carriers": "holes"}, "method": {"name": "Boltzmann equation at a constant relaxation time, on HSE06's bands with spin–orbit coupling, as our own script fitted them to its levels and r²SCAN's", "program": "The DFT code and BoltzTraP2 26.3.1", "known_error": "In our only tests with gaps over 1 eV in r²SCAN, on three oxides and TiCoSb, whose gaps reach 2.2 eV, it fell short of all 14 measured coefficients, typically by a third. Our checks add no k-points between the lines that a note describes, so a value can occasionally be off by several times what they show, above all where many bands cross near an edge, as in a supercell."}, "notes": ["Each mass is that of one parabolic band with as many holes and the same conductivity or Seebeck coefficient.", "The values without an axis are for grains of all orientations side by side.", "While one sign of carrier conducts, the coefficient depends on how the relaxation time changes with energy, and not on its length. The second set of values has scattering in proportion to the density of states, which in doped crystals missed measurements by more, nearly always falling short, and sometimes had the wrong sign.", "Doping only moves the Fermi level in the static crystal's bands, which is crude at 10²¹ per cm³. Phonon drag and polarons are left out, and whether the crystal can be so doped or so heated isn't calculated.", "The remaining notes are on the crystal's structure and ground state.", "The gap in r²SCAN is typically 20 to 30% too narrow, by our tests."], "caution": "Some of these results are doubtful; see the notes after them.", "values": {"net_doping_per_cm3": [1e+18, 1e+19, 1e+20, 1e+21], "seebeck_coefficient_microvolt_per_K": {"300 K": [567, 371, 191, 68], "600 K": [679, 481, 288, 123], "900 K": [742, 544, 348, 168]}, "seebeck_coefficient_with_scattering_by_density_of_states_microvolt_per_K": {"300 K": [478, 284, 117, 14], "600 K": [593, 395, 205, 58], "900 K": [661, 463, 268, 101]}, "seebeck_coefficient_by_axis_microvolt_per_K": {"a": {"300 K": [598, 401, 219, 101], "600 K": [727, 530, 336, 165], "900 K": [792, 594, 397, 211]}, "b": {"300 K": [550, 355, 178, 55], "600 K": [654, 456, 263, 88], "900 K": [702, 503, 306, 116]}, "c": {"300 K": [572, 375, 187, 34], "600 K": [657, 459, 264, 94], "900 K": [716, 518, 322, 144]}}, "conductivity_over_relaxation_time_1e18_per_ohm_m_s": {"300 K": [0.019, 0.19, 1.7, 12], "600 K": [0.014, 0.14, 1.3, 10], "900 K": [0.011, 0.11, 1.1, 9.1]}, "conductivity_over_relaxation_time_by_axis_1e18_per_ohm_m_s": {"a": {"300 K": [0.013, 0.13, 1.3, 14], "600 K": [0.014, 0.14, 1.4, 14], "900 K": [0.014, 0.14, 1.4, 14]}, "b": {"300 K": [0.028, 0.28, 2.4, 14], "600 K": [0.018, 0.18, 1.7, 11], "900 K": [0.012, 0.12, 1.2, 8.5]}, "c": {"300 K": [0.015, 0.15, 1.4, 7.5], "600 K": [0.01, 0.1, 0.96, 6.2], "900 K": [0.0071, 0.071, 0.69, 5.2]}}, "fermi_level_below_the_valence_band_top_eV": {"300 K": [-0.1, -0.04, 0.03, 0.15], "600 K": [-0.27, -0.15, -0.03, 0.13], "900 K": [-0.48, -0.3, -0.12, 0.09]}, "conductivity_mass_in_electron_masses": {"300 K": [1.5, 1.5, 1.6, 2.4], "600 K": [2.0, 2.0, 2.1, 2.7], "900 K": [2.6, 2.6, 2.6, 3.1]}, "seebeck_mass_in_electron_masses": {"300 K": [1.8, 1.8, 1.9, 2.3], "600 K": [2.1, 2.1, 2.1, 2.3], "900 K": [2.3, 2.3, 2.3, 2.4]}, "highest_power_factor_over_relaxation_time_1e10_W_per_m_K2_s": {"300 K": 6.9, "600 K": 16, "900 K": 26}, "doping_at_that_power_factor_per_cm3": {"300 K": 2e+20, "600 K": 6e+20, "900 K": 1e+21}, "seebeck_coefficient_at_that_power_factor_microvolt_per_K": {"300 K": 136, "600 K": 154, "900 K": 168}, "gap_of_these_bands_eV": 2.9}, "structure": {"cell": {"a": 3.861, "b": 17.436, "c": 12.265}, "sites": [["Sr", "4a", 0, 0.1177, 0], ["Sr", "4a", 0, 0.1299, 0.3634], ["Sc", "4a", 0, 0.2101, 0.6566], ["Ga", "4a", 0, 0.4404, 0.2476], ["S", "4a", 0, 0.0502, 0.6421], ["S", "4a", 0, 0.2919, 0.0191], ["S", "4a", 0, 0.3131, 0.3046], ["S", "4a", 0, 0.3509, 0.678], ["S", "4a", 0, 0.4989, 0.9062]], "relaxed_in": "r²SCAN", "starting_structure": "a calculated one from the Alexandria database"}, "ground_state": {"method": "r²SCAN", "program": "dft", "energy_above_hull_meV_per_atom": 13, "magnetic_order": "none"}, "notes_on_the_results": {"notes": ["The bands are r²SCAN's, corrected by a fit to HSE06's own levels at 36 k-points. Near the edges the fit misses a point that is left out of it by about 3 meV, on average.", "The bands have a gap of 2.90 eV, against a gap of 2.26 eV in r²SCAN with spin–orbit coupling.", "The sums count the calculated bands' states within 1.2 eV of the band edges, with BoltzTraP2's limit on the Fermi function's argument (fd._FD_XMAX) set to 60. For the second set, our script finds the mean squared velocity at each energy in bins of 0.005 meV, on up to eight randomly shifted k-meshes.", "BoltzTraP2 interpolated the bands from 301 k-points that symmetry leaves distinct, and misses further points near the edges by about 1 meV. The crystal's lattice planes lie up to 12.3 Å apart, so each k-point near a band edge was put on a line of 12 across the zone, at right angles to those planes. As a check, the sums were repeated with lines of half as many, and with a Fourier series that is smoother from one line to the next, each time with other random shifts. That changes the given tables of Seebeck coefficients and conductivities by 3% or less, with a coefficient's size taken as at least 86 μV/K and at most 500.", "The highest power factor is sought among the dopings of 10¹⁷ to 10²¹ per cm³ that give the coefficient the carriers' own sign, and leave the Fermi level within 0.5 eV of the gap. At 900 K it is still rising at one of those limits."]}, "run_times": {"this_property": ["r²SCAN+SOC single point with band energies, 6 runs (18 atoms, 24 k-points): from 18 s (bands at 6 k-points) to 64 s (bands at 36 k-points) on 16 vCPUs, summing to 4.2 min.", "Gaussian-process model of a hybrid's correction to the bands, 3 runs: 1 to 2 s each on 4 vCPUs (AMD EPYC), summing to 5 s.", "HSE06+SOC single point with band energies, 2 runs (18 atoms, 10 k-points, light settings): 3.4 min (bands at 12 k-points) and 5.7 min (bands at 18 k-points) on 32 vCPUs (Intel Xeon).", "r²SCAN+SOC single point with band energies, 2 runs (18 atoms, 24 k-points, bands at 89 k-points): 2.2 to 4.3 min each on 16 vCPUs (Intel Xeon).", "BoltzTraP2, band interpolation and Boltzmann transport, 3 runs (18 atoms, 36 bands): from 43 s (301 irreducible k-points) to 46 s (238 irreducible k-points) on 4 vCPUs (Intel Xeon), summing to 2.2 min.", "Together these used 7.8 vCPU-hours."]}}